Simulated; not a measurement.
{"formula": "Tl2Sr(SeO4)2", "space_group": "R-3m", "property": "refractive index and optical absorption", "method": {"name": "r²SCAN by independent particles, moved to HSE06's gap, without excitons, local fields, phonons or spin–orbit coupling", "program": "dft", "known_error": "In our tests on 54 crystals with direct gaps over 1.2 eV, it missed the refractive index measured below the gap by 3% on average, while Abbe numbers were about a quarter too high, and absorption near the edge was often only half the measured."}, "notes": ["If p, d or f levels of Tl form a band edge, spin–orbit coupling mixes them, which can shrink the spread between polarisations.", "Coordinates of k are in the reciprocal axes of the conventional cell.", "The remaining notes are on the crystal's structure and ground state.", "The gap in r²SCAN is typically 20 to 30% too narrow, by our tests."], "caution": "Some of these results are doubtful; see the notes after them.", "values": {"refractive_index_at_long_wavelengths": 1.89, "electronic_permittivity": 3.58, "refractive_index_at_589_nm": 1.93, "refractive_index_at_589_nm_by_polarisation": {"across c": 1.92, "along c": 1.95}, "birefringence_at_long_wavelengths": 0.023, "birefringence_at_589_nm": 0.027, "abbe_number": 33, "onset_of_direct_absorption_at_1_per_μm_eV": 5.45, "onset_above_band_gap_eV": 0.34, "onset_of_direct_absorption_at_10_per_μm_eV": 5.66, "direct_absorption_at_589_nm_per_μm": 0, "efficiency_of_an_ideal_solar_cell_0.5_μm_thick_by_direct_absorption_percent": 0.0}, "structure": {"cell": {"a": 5.749, "c": 22.287}, "sites": [["Tl", "6c", 0, 0, 0.2017], ["Sr", "3a", 0, 0, 0], ["Se", "6c", 0, 0, 0.3954], ["O", "6c", 0, 0, 0.3216], ["O", "18h", 0.1566, 0.8434, 0.5802]], "relaxed_in": "r²SCAN", "starting_structure": "a calculated one from the Materials Cloud three-dimensional crystals database, as copied in the data set Massive Atomic Diversity"}, "ground_state": {"method": "r²SCAN", "program": "dft", "energy_above_hull_meV_per_atom": 0, "magnetic_order": "none"}, "notes_on_the_results": {"notes": ["Every transition is moved up by 0.92 eV, which makes the least direct gap 5.45 eV, as in HSE06. The band gap in HSE06 is 5.11 eV, and without phonons nothing is absorbed between the two.", "The transition across r²SCAN's least direct gap, at the zone-boundary point k = (0, 0, 1.5), is allowed: its Kane energy 2|p|²/m is 3.43 eV, as a mean over polarisations (0.00 across c and 10 along c).", "Some polarisation reaches 1 per μm at 5.45 eV, and at 5.64 eV all of them do, a spread of 0.19 eV. By axis, it is first reached at 5.64 eV across c and 5.45 eV along c.", "Up to 12 eV, the mean ε₂, smoothed, has peaks of 3.9 at 5.9 eV, 4.7 at 7.1 eV, 3.3 at 8.8 eV and 4.2 at 10.0 eV.", "Spin–orbit coupling, which is left out, narrows the least direct gap by 0.13 eV, and may move the onsets by as much.", "The onsets share the error of HSE06's gap. In our tests on crystals other than halides to which it gave 4 to 6 eV, HSE06 missed 14 measured band gaps by 0.4 eV on average, nearly always too narrow, and 28 edges of absorption by as much, either way."]}, "run_times": {"this_property": ["HSE06 single point with band energies (13 atoms, 25 k-points, bands at 4 k-points): 17 s on 16 vCPUs (AMD EPYC).", "r²SCAN single point with independent-particle optics, 2 runs (13 atoms, 108 k-points): 10 s (1 k-point for the optics, 32 empty bands) and 5.2 min (49 empty bands) on 4 vCPUs (AMD EPYC).", "Together these used 26 vCPU-minutes."]}}